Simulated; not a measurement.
{"formula": "Ga3AlO6", "space_group": "P-1", "property": "point defect", "of": {"defect": "Mg on Ga's site", "site": ["Ga", "2i", 0.0764, 0.3186, 0.1892]}, "method": {"name": "r²SCAN supercell at one k-point, searched from several starting structures in PBEsol, relaxed in VASP, given its energies by single points in our DFT code, corrected for its size, and set against HSE06's band edges", "program": "VASP 6.6.1 for the supercells' structures, with our DFT code for their energies, our DFT code for the band edges and the permittivity, and pydefect 0.10.1 for the correction", "known_error": "Twenty-four acceptors' levels were 0.26 eV from measured ones on average, and mostly too deep, and localised holes were up to 0.8 eV too deep; formation energies were 0.5 eV off for Schottky and Frenkel pairs, nearly all in halides, and a like calculation of neutral oxygen vacancies was 0.8 eV off. All those tests but the oxygen vacancies' had VASP's energies for the supercells, and not our DFT code's. The cells weren't relaxed again in our DFT code, which would usually change the energies only slightly. A capture's relaxation and emission peak are more sensitive to that."}, "notes": ["The remaining notes are on the crystal's structure and ground state.", "The gap in r²SCAN is typically 20 to 30% too narrow, by our tests."], "caution": "Some of these results are doubtful; see the notes after them.", "values": {"host_band_gap_eV": 4.63, "stable_charges": [0, -1], "further_charges_may_be_stable": true, "transition_levels": [{"charges": "0/-1", "above_valence_band_eV": 1.32, "below_conduction_band_eV": 3.31, "kind": "hole localised at the defect"}], "formation_energy_with_fermi_level_at_valence_band_top_eV": {"0": 1.91, "-1": 3.23}, "formation_energy_with_fermi_level_in_mid_gap_eV": 0.91, "growth_for_these_energies": {"favours_the_defect": "most", "chemical_potentials_from_elements_at_0_K_eV": {"Mg": -5.29, "Ga": -3.57}, "in_equilibrium_with": ["O₂ gas at 1000 K and 1 bar", "solid Ga₂O₃ from the Materials Project", "solid MgGaAlO₄ from OQMD"]}, "unpaired_electrons": {"0": 1, "-1": 0}, "capture_of_a_carrier": {"charge_before": 0, "captures": "electron", "zero_phonon_line_eV": 3.31, "relaxation_energy_eV": 1.17, "mean_phonon_energy_meV": 62, "huang_rhys_factor": 18.8, "classical_barrier_to_nonradiative_capture_eV": 0.98, "emission_peak_if_radiative_eV": 2.14, "emission_width_at_300_K_eV": 0.7}}, "structure": {"cell": {"a": 6.001, "b": 6.244, "c": 6.498, "alpha": 71.31, "beta": 62.51, "gamma": 76.06}, "sites": [["Ga", "2i", 0.0764, 0.3186, 0.1892], ["Ga", "2i", 0.1054, 0.1787, 0.7049], ["Ga", "2i", 0.401, 0.8149, 0.2957], ["Al", "2i", 0.4206, 0.6808, 0.8207], ["O", "2i", 0.0618, 0.6551, 0.0613], ["O", "2i", 0.1294, 0.9929, 0.248], ["O", "2i", 0.2335, 0.3286, 0.3884], ["O", "2i", 0.2851, 0.6709, 0.6145], ["O", "2i", 0.3706, 0.998, 0.7633], ["O", "2i", 0.4497, 0.352, 0.9365]], "relaxed_in": "r²SCAN", "starting_structure": "an ordered model of a disordered alloy, made by putting other elements into a structure from the Materials Project or the Crystallography Open Database and relaxing it with the learned potential PET-OMat"}, "ground_state": {"method": "r²SCAN", "program": "our DFT code", "energy_above_hull_meV_per_atom": 3, "magnetic_order": "none"}, "notes_on_the_results": {"notes": ["Charges from +1 to −1 were calculated, in a supercell of 100 atoms whose images lie 10.4 Å apart. There, at one mean-value k-point, away from Γ, VASP relaxed eight defect structures with PBEsol, and then, with r²SCAN, the best at each charge that the defect held. A relaxation stops, often at its first step in the second functional, once it is predicted to gain under 4 meV more in the first or 8 meV in the second, and that gain is counted. One that runs out of steps may have up to 50 meV left. The size correction (after Kumagai and Oba) uses a static permittivity of 9.2 to 11.9 by axis. Of three sites it is on the one that is lowest at a charge of −1, by 0.32 and 0.35 eV in PBEsol. Its other charges were started only there, and on another site its levels may differ.", "Aligned by the mean electrostatic potential, HSE06's valence-band top lies 0.87 eV below r²SCAN's, and its conduction-band bottom 0.30 eV above r²SCAN's, whose gap is 3.46 eV with the supercell's settings. Unless it is said below, a deep level stays put while those edges move, so its depth changes by that edge's shift.", "The formation energies and levels are from single points in our DFT code with r²SCAN, at the same k-point, on the structures that VASP relaxed: the perfect cell's and the defect's at charges of +1, 0 and −1, and also as the trapped hole distorts it. The elements' energies are our DFT code's too, as the chemical potentials are. The structures, the spins, the orbitals that decide which states count and the relaxation that follows a capture are VASP's. So are r²SCAN's own gap and band edges above, and the energy by which the perfect crystal traps a carrier, which therefore compares only roughly with the energies here.", "At the level (0/−1) the hole is localised on a single O (one with 1 Al, 1 Ga and 1 Mg neighbours). Its energy is taken from the orbital that it empties, in the distorted cell with that orbital filled, since r²SCAN would spread it out, and moves with the valence-band top from r²SCAN to HSE06. It isn't known whether the defect can turn positive, since no starting structure put a second hole into the first one's distortion.", "At a charge of −1, it has 6 O at 1.97 to 2.14 Å, where Ga had 6 O at 1.92 to 2.09 Å. At a charge of 0 the defect has the localised hole. 79% of its orbital is on one O. The O's bond to Ga, of 1.80 Å, lengthens by 0.10 Å, its bond to Al, of 1.84 Å, lengthens by 0.12 Å, and its bond to Mg, of 2.02 Å, lengthens by 0.10 Å.", "These energies put the crystal 3 meV per atom above its competing phases of other formulas, which is within the functional's error, so it is taken as level with them, which narrows the chemical potentials' range or fixes them.", "At a charge of 0 the defect can capture an electron from the conduction-band bottom, which frees 3.31 eV. The atoms then move, by 2.2 amu^½ Å in mass-weighted distance, and give 1.17 eV to phonons, so the emission peaks at 2.14 eV. Of that relaxation, 0.36 eV is the correction for the cell's size, mostly for the ions' polarisation beyond it. The motion and its forces are only those within the cell. By the forces that set off that motion, the phonons' mean energy is 62 meV, and so the Huang–Rhys factor is 19. That makes the band 0.64 eV wide at half its height in the cold, and 0.70 eV at 300 K. The two states' parabolas cross 0.98 eV up, which is the classical barrier to capture without light. Any error in HSE06's gap passes into these energies. Stiff modes rule the phonons' mean energy, so the Huang–Rhys factor is a lower bound. In our tests in GaN, this method's emission peaks were 0.15 to 0.9 eV too low.", "By this method a hole also traps itself in the perfect crystal, by 0.68 eV, so no more than the rest of its depth binds it to the defect.", "O₂ is taken as no richer than at 1000 K and 1 bar, and all else is at 0 K. With the Fermi level less than 1.41 eV below the conduction-band bottom its energy is below zero, so it would form until it had pushed the Fermi level back.", "Only the nearest neighbours are listed, so longer bonds may be left out. HSE06 often makes so wide a gap too narrow, by a few tenths of an eV or, in the widest, by over 2 eV, so levels may lie further from one edge or both than is given, and one just inside the true gap may be missed. The edges' error also passes into the formation energies of charged states, and of those with a shallow or localised carrier."]}, "run_times": {"this_property": ["Our DFT code, r²SCAN single point, 6 runs: from 13 s (20 atoms, 48 k-points) to 1.7 min (100 atoms, 1 k-point, spin-polarised) on 4 vCPUs, summing to 5.7 min.", "Our DFT code, HSE06 single point with band energies (20 atoms, 3×3×3 k-mesh, bands at 2 k-points): 47 s on 16 vCPUs (AMD EPYC).", "Our DFT code, r²SCAN single point with band energies (20 atoms, 100 k-points, bands at 4 k-points): 10 s on 16 vCPUs (AMD EPYC).", "Our DFT code, r²SCAN single point with band energies (20 atoms, 100 k-points, bands at 15 k-points): 28 s on 4 vCPUs (Intel Xeon).", "Our DFT code, r²SCAN DFPT Γ-point phonons, permittivity and Born charges with their ground state (20 atoms, 48 k-points, further k-points of its own for the field's response): 53 s on 16 vCPUs (AMD EPYC).", "pydefect, finite-size charge corrections, 18 runs: 2 to 6 s each on 4 vCPUs, summing to 65 s.", "Its runs, timed or not, include those on the perfect crystal, and any on an element, but not those behind its hull of competing phases."]}}